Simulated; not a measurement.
{"formula": "Ca2Mg3In5", "space_group": "Ibam", "property": "relaxed structure and formation energy", "method": {"name": "r²SCAN", "program": "dft", "known_error": "On alloys and other crystals with few anions or none in our tests, it missed measured formation enthalpies by 0.05 eV per atom and volumes by 1.5% on average. Its competing phases and elements may have used any of our builds. Put on one zero, their energies agreed within 0.13 meV per atom in nine of ten, but about one magnetic run in fifty ended in another state."}, "notes": ["A learned potential took the relaxation's first steps, and DFT finished it. No distortion of lower symmetry was looked for, except any that an order of spins or orbitals brings, so the crystal may be unstable against one.", "The hull is built from a list of measured and predicted phases of these elements, in the same method. Most of those were relaxed by a learned potential and then loosely by DFT, which in a few left the potential's cell as it was.", "The states at the Fermi level are averaged over about 0.1 eV.", "A label such as Mg1 counts that element's sites, in the structure's order.", "The formation energy is relative to fcc Ca, hcp Mg and tetragonal In.", "Our list of phases has no other structure of this formula, so none was compared."], "values": {"formation_energy_eV_per_atom": -0.3, "energy_above_hull_meV_per_atom": 101, "cohesive_energy_eV_per_atom": 2.43, "band_gap_eV": 0.0, "states_at_fermi_level_per_eV_per_atom": 0.27, "unenhanced_sommerfeld_coefficient_mJ_per_K2_per_mol_of_atoms": 0.63, "density_g_per_cm3": 4.54, "volume_Å3_per_atom": 26.57, "magnetic_order": "none", "dimensions_of_bonding": 3, "is_polar": false, "nearest_neighbours_Å": {"Mg–In": 2.75, "Ca–In": 3.43}, "neighbours": {"Ca": "10 In at 3.43 to 3.99 Å and 6 Mg at 3.49 to 3.92 Å", "Mg1": "6 In (4 at 2.95 and 2 at 3.15 Å), 2 Mg at 3.21 Å and 4 Ca at 3.92 Å", "Mg2": "5 In (1 at 2.75, 2 at 2.88 and 2 at 2.93 Å) and 4 Ca (1 at 3.49, 1 at 3.52 and 2 at 3.53 Å)", "In1": "4 Mg at 2.88 Å, 4 In (2 at 3.21 and 2 at 3.25 Å) and 4 Ca at 3.98 Å", "In2": "3 Mg (2 at 2.93 and 1 at 3.15 Å), 5 In (2 at 2.95, 2 at 3.21 and 1 at 3.25 Å) and 4 Ca (2 at 3.89 and 2 at 3.99 Å)", "In3": "3 Mg (1 at 2.75 and 2 at 2.95 Å), 2 In at 2.95 Å and 4 Ca (1 at 3.43, 2 at 3.46 and 1 at 3.49 Å)"}, "lowest_mixture_of_other_formulas": [{"formula": "CaIn2", "space_group": "P6_3/mmc", "share_of_atoms": 0.6, "formation_energy_eV_per_atom": -0.594, "structure_is_from": "the Materials Project"}, {"formula": "Mg3In", "space_group": "Pm-3m", "share_of_atoms": 0.4, "formation_energy_eV_per_atom": -0.111, "structure_is_from": "the Materials Project"}], "energy_above_that_mixture_meV_per_atom": 101}, "structure": {"cell": {"a": 12.804, "b": 12.923, "c": 6.423}, "sites": [["Ca", "8j", 0.1264, 0.2472, 0], ["Mg", "4a", 0, 0, 0.25], ["Mg", "8j", 0.1235, 0.6392, 0], ["In", "4b", 0.5, 0, 0.25], ["In", "8f", 0.246, 0, 0.25], ["In", "8j", 0.1223, 0.8523, 0]], "relaxed_in": "r²SCAN", "before_relaxation": {"source": "a calculated one from the Alexandria database", "space_group": "Ibam", "cell": {"a": 12.811, "b": 13.024, "c": 6.505}, "sites": [["Ca", "8j", 0.127, 0.2478, 0], ["Mg", "4a", 0, 0, 0.25], ["Mg", "8j", 0.1249, 0.6393, 0], ["In", "4b", 0.5, 0, 0.25], ["In", "8f", 0.2457, 0, 0.25], ["In", "8j", 0.1204, 0.8517, 0]]}}, "notes_on_the_results": {"notes": ["No moments survive from a start with parallel spins.", "Its electrons could fill whole bands, but these overlap the next by at least 1.20 eV."]}, "run_times": {"relaxation_and_ground_state": ["The learned potential PET-MAD, first guess at the structure, which DFT may not use (20 atoms): 17 s on 4 vCPUs (Intel Xeon).", "r²SCAN single point, 2 runs (20 atoms): 50 s (81 k-points, light settings) and 55 s (24 k-points, spin-polarised) on 4 vCPUs (Intel Xeon).", "r²SCAN single point, 2 runs (20 atoms): 16 s (160 k-points) and 17 s (81 k-points, spin-polarised, light settings) on 16 vCPUs (Intel Xeon).", "r²SCAN relaxation (20 atoms, 81 k-points, 6 steps): 29 s on 16 vCPUs (Intel Xeon).", "r²SCAN single point with band energies (20 atoms, 81 k-points, bands at 100 k-points): 71 s on 16 vCPUs (Intel Xeon).", "Together these used 44 vCPU-minutes."]}}